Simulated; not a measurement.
{"subject": "Diffusion of one Rh adatom on bare TiN(100)", "series": ["Adatoms on bare TiN(100), in which the adatom changes", "Rh adatoms on bare faces of compounds and semiconductors, in which the substrate changes"], "substrate": "The cell has Ti₃₆N₃₆ and one adatom, in 8.96 × 8.96 Å at 90°, and is 21.9 Å high. The slab was cut from the bulk crystal, with 4 atomic layers. The lowest 2 are held at the bulk's places. Its lattice constants are r²SCAN+rVV10's. The clean slab was relaxed in each semilocal method, also from one random shake, which found nothing lower by over 0.02 eV.", "method": {"r²SCAN+rVV10": "Plane-wave PAW in the DFT code, with a cutoff of 510 eV (the middle of a smooth one), 4 × 4 k-points shifted off Γ, Gaussian smearing of 0.15 eV extrapolated to zero, and a dipole correction. Sites and saddles were run without spin, unless a test of each found a lower magnetic state. Each site and saddle is converged to 0.03 eV/Å on DFT's own forces, and each saddle's DFT curvature along its path is negative or nearly zero, unless a doubt says otherwise. Forces had an SCF tolerance of 1e-6 eV an atom, which is looser than the default. Each energy had the default, and the program's search for lower electronic states.", "rev-vdW-DF2": "Converged in the same way in the same cell, with a cutoff of 510 eV. Its points began at r²SCAN+rVV10's, and it had no search of its own for other sites or paths.", "RPBE": "Converged in the same way in the same cell, with a cutoff of 510 eV. Its points began at r²SCAN+rVV10's, and it had no search of its own for other sites or paths.", "search": "The learned potential PET-MAD-S v1.6.0, corrected to this case's 10 r²SCAN+rVV10 points, proposed the structures. From 6 unlike places it found 2 sites and traced 1 path between sites. Exchange with the surface's atoms isn't covered. Every energy here is DFT's, but which sites a saddle joins, and the stability of each point in other directions, rest on that corrected potential.", "left_out": "The energies have no zero-point or thermal part, and no spin–orbit coupling. The cell is neutral, and the surface has no defects but those named."}, "known_errors": ["Against 87 measured barriers on flat faces, mostly of metals, r²SCAN+rVV10's median error is 26% (0.08 eV), more often too high than too low, which misses our mark of 20%. Between cases that share an adatom or a substrate and differ by over 0.1 eV, it has the right order in 169 of 186 pairs, with a mean error of 47% of the mean difference. The measurements have errors too, and those of different laboratories sometimes differ severalfold. Only 9 of them aren't on metals (Ge(001), Si(001), TiO2(110), graphene), and there the median error is 31% (0.09 eV), or 26% in PBEsol.", "Against 26 measured adsorption energies of metal atoms, nearly all on metals, r²SCAN+rVV10's median error is 26% (0.53 eV; always guessing the measured median gives 15%), and it binds too strongly in 21. That misses our mark of 10%.", "A harder search from other starts, begun on another potential, was made for 19 random cases of this sort (4 slower ones, on the less symmetric faces above all, had not ended, and may do worse). It changed 1 of 18 barriers by over 0.03 eV (+0.12 eV), and 3 more had a value in only one of the searches. Rearranged structures are only met by chance, and it met one over 0.1 eV below the usual search's lowest in 4 of those cases. In one its lowest site was 0.1 eV (3%) lower.", "Thicker or wider slabs of this sort weren't tried with an adatom."], "meanings": "An adsorption energy is from the clean slab and the free atom, and is negative where the atom binds. A barrier for hopping is the highest saddle on the lowest route that was found from the adatom's lowest site to a copy of it, less that site's energy. A structure counts as rearranged, and not as a site, if an atom of the slab has left its place, or if the adatom lies over 2 Å below where it would touch the slab from above (by covalent radii).", "doubts": ["Some of these results are doubtful; see the notes after them."], "energies_eV": {"barrier for hopping, in the easiest direction": {"r²SCAN+rVV10": 0.434, "rev-vdW-DF2": 0.418, "RPBE": 0.447}, "adsorption energy": {"r²SCAN+rVV10": -3.779, "rev-vdW-DF2": -4.222, "RPBE": -3.226}}, "agreement_between_methods": ["The barrier for hopping spans 0.029 eV among these 3 methods, or 7% of their mean size.", "The adsorption energy spans 0.996 eV among these 3 methods, or 27% of their mean size.", "They agree on the sign of each energy that more than one of them gives."], "rates_per_second": {"about": "At 25, 100, 250 and 400 °C, for crossing one copy of that saddle from the site that its barrier counts from, by transition-state theory with no tunnelling or recrossing. Every method takes r²SCAN+rVV10's prefactors, which treat the adatom alone, on a held slab, as a quantum harmonic oscillator. The prefactors haven't been checked against measurements, and an error of 0.1 eV in a barrier changes a rate 49-fold at 25 °C and 5.6-fold at 400 °C.", "hopping, in the easiest direction": {"prefactor": "6.5e11, 6.5e11, 6.4e11, 6.4e11 (from vibrations of 1.2, 1.2 and 7.4 THz at the site, and 2.8 and 5.6 THz across the saddle)", "r²SCAN+rVV10": "3.0e4, 8.9e5, 4.2e7, 3.6e8", "rev-vdW-DF2": "5.6e4, 1.5e6, 6.0e7, 4.7e8", "RPBE": "1.8e4, 5.9e5, 3.2e7, 2.9e8", "fastest_over_slowest": "3.1, 2.5, 1.9, 1.6"}}, "routes_in_r²SCAN+rVV10": {"barrier for hopping, in the easiest direction": "Routes of this height span the whole plane. On the corrected potential one of them has 1 move, of 3.0 Å, and advances by (3.0, 0.0) Å."}, "sites_and_saddles_in_r²SCAN+rVV10": {"lowest site": {"nearest_neighbours_A": "1 N at 1.91, 1 Ti at 2.75, 1 Ti at 2.81, 1 Ti at 2.82, 1 Ti at 2.87", "height_over_the_clean_slab's_outermost_atom_A": 1.72, "most_displaced_atom_of_the_slab": "N, by 0.19 Å", "adatom's_Bader_charge_e": -0.45, "adatom's_Hirshfeld_moment_muB": 0.0, "change_in_the_work_function_eV": 0.17, "atoms_around_the_adatom_A": "Rh 0.00 0.00 0.00; N 0.05 0.06 -1.91; Ti -1.47 -1.46 -1.81; Ti 1.57 -1.46 -1.81; Ti -1.47 1.57 -1.82; Ti 1.56 1.57 -1.82; N 0.05 -2.95 -1.74; N -2.96 0.05 -1.74; N 3.05 0.05 -1.74; N 0.05 3.05 -1.74; Ti 0.04 0.05 -3.91"}, "saddle of the hop": {"energy_over_the_lowest_site_eV": 0.434, "nearest_neighbours_A": "2 N at 2.29, 2 Ti at 2.36", "height_over_the_clean_slab's_outermost_atom_A": 1.67, "most_displaced_atom_of_the_slab": "Ti, by 0.12 Å", "adatom's_Bader_charge_e": -0.27, "adatom's_Hirshfeld_moment_muB": 0.0, "change_in_the_work_function_eV": 0.27, "adatom's_rough_share_of_the_motion_along_the_path": 0.9, "atoms_around_the_adatom_A": "Rh 0.00 0.00 0.00; N 1.56 0.00 -1.68; N -1.56 0.00 -1.68; Ti 0.00 -1.58 -1.75; Ti 0.00 1.58 -1.75; N -1.49 -2.99 -1.69; N 1.49 -2.99 -1.69; N -1.49 3.00 -1.69; N 1.49 3.00 -1.69; Ti -3.00 -1.49 -1.82; Ti 3.00 1.49 -1.82; Ti 3.00 -1.49 -1.82; Ti -3.00 1.49 -1.82; N 0.00 -1.50 -3.80; N 0.00 1.50 -3.80; Ti -1.48 0.00 -3.82; Ti 1.48 0.00 -3.82"}}, "clean_surface": {"work_function_eV": {"r²SCAN+rVV10": 2.79, "rev-vdW-DF2": 3.18, "RPBE": 2.71}, "top_layer's_d_band_centre_from_the_Fermi_level_eV": {"r²SCAN+rVV10": {"Ti": 0.83}}}, "free_atom": {"moment_muB": {"r²SCAN+rVV10": 3.0, "rev-vdW-DF2": 3.0, "RPBE": 3.0}}, "notes_on_the_results": {"doubts": ["For the lowest site and saddle of the hop, the program warned in r²SCAN+rVV10 that some electron density remains in the middle of the vacuum.", "For the clean slab, the program warned in r²SCAN+rVV10 that it couldn't rule out a lower magnetic state.", "For the lowest site, the program warned in rev-vdW-DF2 that some electron density remains in the middle of the vacuum.", "For the lowest site and saddle of the hop, the program warned in RPBE that some electron density remains in the middle of the vacuum."]}, "run_times": ["r²SCAN+rVV10 relaxation of a clean slab (72 atoms): 568 s on 16 vCPUs (AMD EPYC).", "search for sites and paths on the learned potential PET-MAD-S v1.6.0 (73 atoms): 60 s on 8 vCPUs (Intel Xeon).", "r²SCAN+rVV10 single points that steer the search in the DFT code, 4 runs (73 atoms): 79 to 284 s each on 16 vCPUs (AMD EPYC, Intel Xeon).", "search for sites and paths on the learned potential PET-MAD-S v1.6.0, corrected to the DFT points so far, 3 runs (73 atoms): 90 to 265 s each on 8 vCPUs (AMD EPYC, Intel Xeon).", "r²SCAN+rVV10 points that settle a minimum, and its search for lower states, in the DFT code (73 atoms): 2,077 s on 16 vCPUs (Intel Xeon).", "r²SCAN+rVV10 points that settle a saddle, and its search for lower states, in the DFT code (73 atoms): 1,484 s on 16 vCPUs (Intel Xeon).", "r²SCAN+rVV10 single point of a clean slab, with the search for lower states, in the DFT code (72 atoms): 603 s on 16 vCPUs (AMD EPYC).", "r²SCAN+rVV10 states of a free atom in the DFT code (1 atoms): 51 s on 8 vCPUs (AMD EPYC).", "r²SCAN+rVV10 single points for the adatom's vibrations in the DFT code, 2 runs (73 atoms): 269 to 533 s each on 16 vCPUs (AMD EPYC, AMD EPYC 9755).", "rev-vdW-DF2 relaxation of a clean slab, 2 runs (72 atoms): 22 to 269 s each on 16 vCPUs (AMD EPYC).", "rev-vdW-DF2 single point of a clean slab, with the search for lower states, in the DFT code (72 atoms): 230 s on 16 vCPUs (AMD EPYC).", "rev-vdW-DF2 states of a free atom in the DFT code (1 atoms): 38 s on 8 vCPUs (AMD EPYC).", "rev-vdW-DF2 points that settle a minimum, and its search for lower states, in the DFT code (73 atoms): 280 s on 16 vCPUs (AMD EPYC).", "rev-vdW-DF2 points that settle a saddle, and its search for lower states, in the DFT code (73 atoms): 288 s on 16 vCPUs (AMD EPYC).", "RPBE relaxation of a clean slab, 2 runs (72 atoms): 26 to 219 s each on 16 vCPUs (AMD EPYC).", "RPBE single point of a clean slab, with the search for lower states, in the DFT code (72 atoms): 207 s on 16 vCPUs (AMD EPYC).", "RPBE states of a free atom in the DFT code (1 atoms): 24 s on 8 vCPUs (AMD EPYC).", "RPBE points that settle a minimum, and its search for lower states, in the DFT code (73 atoms): 571 s on 16 vCPUs (Intel Xeon).", "RPBE points that settle a saddle, and its search for lower states, in the DFT code (73 atoms): 267 s on 16 vCPUs (AMD EPYC)."]}